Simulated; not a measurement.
{"step": "Al(Me-amd)(CH3)* → Al(Me-amd)* + CH3*", "abbreviations": {"Me-amd": "N,N'-dimethylacetamidinate, C4H9N2"}, "face": "θ-CuAl₂(001)", "about": "Part of a network of reactions for the thermal atomic layer deposition of CuAl2 on itself. The slab was cut from the crystal at rev-vdW-DF2's lattice (a = 6.044, c = 4.870 Å), and is 7.1 Å thick, with its lowest 55% of atoms held and Al outermost. In rev-vdW-DF2 it had the lowest surface energy of 29 endings of 9 low-index faces that aren't polar, each in its smallest cell, at chemical potentials midway between those of the film's equilibria with its two neighbouring solids. In rev-vdW-DF2's tests of this slab with Cl, CO and an adatom, a finer k-mesh than the energies' moved an energy of adsorption by up to 0.07 eV (5.8%), a wider cell (where the site was the same) by 0.02 eV (1.8%), and more held layers by 0.10 eV (8.0%), where the percentages are of those energies' mean size. The film is taken to be this form of the crystal, though it may grow in another, or be amorphous.", "method": "Plane-wave PAW DFT in our DFT code. rev-vdW-DF2 made the structures and vibrations, from starts that learned potentials proposed, and r²SCAN+rVV10, optB88-vdW and RPBE are single points on those structures. optB88-vdW is close kin to rev-vdW-DF2, so their agreement shows little, and RPBE has no dispersion, so it binds large fragments too weakly. A star marks what is adsorbed. Each fragment is alone in its cell on a clean face, where a film that grows is crowded and rough. Energies are electronic, with no zero-point energy unless they say so. The slab is Al64Cu24, with its lowest 48 atoms held, in a cell of 1.46 nm² by 27.5 Å, with a dipole correction. Its k-mesh is 3×3 for structures and 3×3 for energies, which are extrapolated from a Gaussian smearing of 0.2 eV. Each energy had a search for lower electronic states. rev-vdW-DF2's also tested for a magnet, and the other methods have spin only where it found one. Wavenumbers are with the slab held still, so by the reduced mass the stretch of a bond to one of its atoms is too low, by up to about half where that atom is much the lighter. Reactants and products are each at their lowest found, and apart, from runs that aren't among those timed here. Atoms count as bonded within 1.22 times the sum of their covalent radii plus 0.1 Å, and hollows of different stacking aren't told apart.", "search": "The learned potential PET-MAD began 18 scans and 40 guesses with the bonds half made, and refined the lowest, which it also tried at 24 other places. Another learned potential climbed from 32 copies of the lowest tops. DFT tried 3 of the lowest paths, and a lower one may exist. Moves between sites and conformers are taken to be faster than the step. One calculator jumped between all these structures, which is the likely cause of any warning on its trajectory's energy.", "known_errors": ["Against 15 barriers of small molecules on Ru, Rh, Ir and NiAl, derived from measurements (three are those of functionals that match molecular beams, one of them RPBE), the mean absolute error was 0.41 eV (46% of the mean size) in rev-vdW-DF2, 0.50 (55%) in r²SCAN+rVV10, 0.35 (39%) in optB88-vdW and 0.16 (18%) in RPBE. On average rev-vdW-DF2 put the 7 from the gas 0.56 eV (77%) too low, the 5 splittings on the surface 0.29 eV (31%) too low and the 3 recombinations 0.28 eV (22%) too high. In rev-vdW-DF2, 29 differences between them of over 0.2 eV (0.87 on average) were 58% off, and 86% had the right sign. So rev-vdW-DF2 missed our pass mark (0.2 eV and 25%, with differences under 50% off and 85% right in sign). RPBE met it. Trends between faces are barely tested. No measured case had a halogen, a precursor or a large ligand, or was on Mo or a silicide.", "In all 26 whole reactions that were checked against tabulated enthalpies (of metal halides, carbonyls and RuO₄), all four methods put the way from the gaseous precursor to the film too far uphill, by a mean 1.6 to 1.9 eV a molecule (47% to 57% of the mean size). Their spread doesn't show this error, and how it's shared among the steps is unknown.", "A random 162 steps were searched again on PET-MAD alone, about three times as hard and from another seed. In rev-vdW-DF2 its top was over 0.1 eV lower (about 14% of a typical barrier) in 24, and that much higher in 11. Only 10 of the lower ones were converged saddles that lead to the products, and those were at most 0.5 eV lower.", "As a test of the program alone, VASP made r²SCAN+rVV10 single points on the same structures for 1099 steps of smaller fragments without spin. Its barriers differed from our DFT code's by a mean 0.004 eV (0.6% of their mean size), and by at most 0.03."], "outcome": "The top is a saddle that was converged on DFT's forces, with a negative curvature along its mode. DFT relaxations from its two sides gave the structures before and after it. Those could stop at 0.05 eV/Å, so either may be a shelf and no true minimum.", "reaction_energy_eV": {"rev-vdW-DF2": 0.4, "r²SCAN+rVV10": 0.47, "optB88-vdW": 0.41, "RPBE": 0.48, "range": "0.08 eV, 18% of their mean size (0.07 eV without RPBE)", "signs": "agree"}, "in_rev-vdW-DF2": {"apart": {"Al(Me-amd)(CH3)*": "Al to 3 Al; N to 1 Al (×2); C to 1 Al", "Al(Me-amd)*": "Al to 4 Al and 1 Cu; N to 1 Al; C to 1 Al; N to 2 Al", "CH3*": "C to 1 Al"}, "along_the_path": {"before": {"eV_against_the_top_on_the_structures_mesh": -0.5, "parting_Al1–C2_Å": 1.99, "bonded": "Al to 4 Al and 1 Cu; N to 1 Al"}, "top": {"eV_against_the_top_on_the_structures_mesh": 0.0, "parting_Al1–C2_Å": 2.62, "bonded": "Al to 4 Al and 1 Cu; C to 1 Al"}, "after": {"eV_against_the_top_on_the_structures_mesh": -0.11, "parting_Al1–C2_Å": 3.48, "bonded": "Al to 4 Al and 1 Cu; C to 1 Al"}}, "at_the_top": {"bonds_to_the_slab_Å": {"Al1–Cu(s)": [2.45], "Al1–Al(s)": [2.75, 2.81, 2.91, 2.92], "C2–Al(s)": [2.07]}, "own_bonds_Å": {"Al1–N10": 1.94, "C6–N10": 1.44, "Al1–C11": 2.37, "N10–C11": 1.34, "C11–C12": 1.49, "Al1–N16": 1.96, "C11–N16": 1.33, "N16–C17": 1.45}, "bader_charge_e": 0.0, "bader_charges_e": {"Al1": 1.66, "C2": -0.78, "C6": 0.36, "N10": -1.37, "C11": 0.99, "C12": 0.02, "N16": -1.36, "C17": 0.36}, "work_function_eV": {"clean": 4.06, "with_it": 3.19}, "d_band_centre_of_the_bonded_atoms_when_clean_eV": -3.8, "largest_move_of_a_slab_atom_Å": 0.44, "wavenumbers_cm-1": "62i 29 51 54 71 80 86 98 116 127 132 154 175 210 230 263 272 308 405 474 553 564 569 579 643 795 936 1008 1061 1082 1102 1120 1136 1162 1245 1348 1375 1383 1397 1400 1415 1424 1436 1439 1441 1443 1488 1518 2888 2897 2898 2937 2944 2946 2955 2982 2992 3006 3016 3057"}}, "run_times": ["a search for a fragment's poses with the learned potential PET-MAD (108 atoms): 1,035 s on 16 vCPUs (AMD EPYC).", "a search for a step's saddles with the learned potential PET-MAD (108 atoms): 2,152 s on 16 vCPUs (AMD EPYC).", "rev-vdW-DF2 search for a saddle and its ends in our DFT code, with the learned potential PET-MAD choosing the steps, 2 runs (108 atoms): 507 to 6,600 s each on 16 vCPUs (AMD EPYC).", "rev-vdW-DF2 relaxation of a slab in our DFT code (88 atoms): 45 s on 16 vCPUs (AMD EPYC).", "rev-vdW-DF2 single point on a slab in our DFT code, with a search for lower electronic states, 3 runs (88 to 108 atoms): 40 to 380 s each on 16 vCPUs (AMD EPYC).", "r²SCAN+rVV10 single point on a slab in our DFT code, with a search for lower electronic states, 2 runs (88 to 108 atoms): 124 to 218 s each on 16 vCPUs (AMD EPYC).", "optB88-vdW single point on a slab in our DFT code, with a search for lower electronic states, 2 runs (88 to 108 atoms): 56 to 99 s each on 16 vCPUs (AMD EPYC, Intel Xeon).", "RPBE single point on a slab in our DFT code, with a search for lower electronic states, 2 runs (88 to 108 atoms): 32 to 63 s each on 16 vCPUs (AMD EPYC).", "searches for saddles and their ends with a learned potential, and not DFT (108 atoms): 49 s on one shared H100.", "rev-vdW-DF2 force constants of an adsorbate by finite differences in our DFT code, 4 runs (108 atoms): 903 to 1,151 s each on 16 vCPUs (AMD EPYC)."]}